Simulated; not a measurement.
{"material": "Fm-3m PtIn₂(111) on Fm-3m Pb(111)", "family": "joints between two conductors", "design": {"substrate": "Pb", "film": "PtIn2", "fit": 1}, "method": "One abrupt interface between two stoichiometric slabs in vacuum, at 0 K, with the film strained to the substrate. Indices are on the axes of each space group's standard setting. Each crystal was relaxed beforehand in r²SCAN+rVV10 in VASP. The learned potential PET-MAD ranked its faces and endings, and with D3 chose the arrangement, and but for magnetic metals and some other magnets set the film's thinning and inner displacements and each slab's far face, which DFT holds as they are. r²SCAN+rVV10 in our DFT code (PAW, 480 eV, dipole correction) relaxed up to 6 Å on each side of the interface, and the same atoms of each slab alone, for up to three pairs of endings. The values are those of the pair with the highest work of separation less the cost of its two cuts, which is the potential's less what the bare slabs gain in DFT.", "check_against_measurements": {"summary": "The works were compared with published values for 30 pairs. The 6 pairs of solid elements, whose values rest on estimated surface energies, were 0.27 J/m² off (root mean square), but the 24 of a metal on a carbide, nitride or boride, mostly measured as liquid drops and then raised by 28% (the median by which the solid metals' calculated surface energies exceed their liquids' measured surface tensions), were 1.3 J/m² too high on average, and their differences hardly beat predicting none (1.15 against 1.26 J/m²). The work functions of 41 faces, nearly all of elements, were 0.31 eV off, and 0.11 eV too low on average. Works between other compounds, and the distance, are unchecked. About a fifth of the library was added after this comparison: most of its magnets, ordered alloys and semimetals, every crystal of over 24 atoms, and those with Pr, Nd or a noble gas.", "properties": {"work of separation": {"bar": "missed, with an error in a change of 1.18 J/m², against a bar of 0.45 and 1.44 for predicting no change", "least_change_taken_as_resolved": "1.45 J/m²"}, "contact potential": {"bar": "missed, with an error in a change of 0.41 eV, against a bar of 0.30 and 0.82 for predicting no change", "least_change_taken_as_resolved": "0.45 eV"}}}, "warnings": ["Nothing tests whether the two crystals would react, or whether this interface could be grown. Other faces, endings or oxygen contents can give very different values."], "substrate": {"formula": "Pb", "space_group": "Fm-3m", "lattice_lengths_A": [4.963, 4.963, 4.963], "face": "(111)", "cells_in_the_ending": 1, "outer_planes_before_relaxing": "Pb, Pb at 2.9 Å", "bare_work_function_eV": 3.64}, "film": {"formula": "PtIn2", "space_group": "Fm-3m", "lattice_lengths_A": [6.387, 6.387, 6.387], "face": "(111)", "cells_in_the_ending": 1, "outer_planes_before_relaxing": "In, Pt at 0.9 Å, In at 1.8 Å", "note": "The lattice lengths are the unstrained crystal's, and the bare levels the strained film's.", "bare_work_function_eV": 4.15}, "fit": "4 cells of PtIn₂(111) on 7 of Pb(111), with [01-1] along [2-31], in 74.6 Å² and 83 atoms; the film is strained by +2.8% and +2.8% in the plane and −2.9% along its normal", "values": {"work_of_separation_J_per_m2": 1.24, "shortest_distance_across_A": 3.0, "contact_potential_eV": 0.51}, "standard_errors": {}, "definitions": {"work_of_separation_J_per_m2": "The energy to part the interface into two relaxed slabs, with the film still strained.", "shortest_distance_across_A": "The shortest distance between an atom of the substrate and one of the film.", "contact_potential_eV": "The film's work function less the substrate's, on the bare faces that join."}, "search": ["the learned potential PET-MAD, with D3's dispersion, relaxed 32 placings, and has a work of separation of 1.15 J/m² for this one", "PtIn₂ ends, before relaxing and in one cell of its face, in In, Pt at 0.9 Å, In at 1.8 Å"], "other_endings": [], "bonding": "shortest distance across 3.00 Å (Pt–Pb, the film's atom first); contacts within 1.17 times their covalent radii and 0.7 Å of both atoms' shortest: Pt–Pb 4.0 per nm² at 3.00–3.04 Å, In–Pb 17.4 per nm² at 3.05–3.36 Å", "structure": {"cell_A": [[-1.755, 9.117, 0.0], [-7.018, -6.078, 0.0], [0.0, 0.0, 40.32]], "symbols": "Pb Pb Pb Pb Pb Pb Pb Pb Pb Pb Pb Pb Pb Pb Pb Pb Pb Pb Pb Pb Pb Pb Pb Pb Pb Pb Pb Pb Pb Pb Pb Pb Pb Pb Pb In Pt In In Pt In In Pt In In Pt In In Pt In In Pt In In Pt In In Pt In In Pt In In Pt In In Pt In In Pt In In Pt In In Pt In In Pt In In Pt In", "substrate_atoms": 35, "positions_from_the_learned_potential_A": [[-5.25, -1.01, 7.16], [-5.26, -3.04, 9.91], [-3.51, -2.03, 12.84], [-5.27, -1.01, 15.71], [-5.15, -3.65, 18.75], [-7.01, 2.03, 7.16], [-7.02, 0.0, 9.91], [-5.26, 1.01, 12.84], [-7.01, 2.02, 15.72], [-7.23, 0.54, 18.8], [-3.5, 2.03, 7.16], [-3.51, 0.0, 9.91], [-1.75, 1.01, 12.84], [-3.51, 2.0, 15.71], [-3.9, -0.5, 18.81], [-5.25, 5.07, 7.16], [-5.26, 3.04, 9.91], [-3.51, 4.05, 12.84], [-5.32, 5.01, 15.58], [-4.65, 2.9, 18.81], [-7.01, -4.05, 7.16], [-7.02, -6.08, 9.91], [-7.02, 4.05, 12.84], [-7.02, -4.06, 15.84], [-0.56, 0.17, 18.73], [-1.74, 5.07, 7.16], [-1.75, 3.04, 9.91], [-7.02, -2.03, 12.84], [-1.69, 5.03, 15.58], [-1.3, 3.4, 18.73], [-1.74, -1.01, 7.16], [-3.51, 6.08, 9.91], [-1.75, 7.09, 12.84], [-1.77, -0.95, 15.58], [-3.51, 6.06, 18.1], [-4.38, -3.59, 33.16], [-4.38, 3.5, 32.43], [-3.5, 6.03, 31.63], [-4.39, 3.5, 29.71], [-3.51, 6.03, 28.88], [-4.39, -3.6, 28.05], [-3.51, 6.03, 26.14], [-4.4, -3.6, 25.33], [-4.38, 3.5, 24.5], [-4.4, -3.6, 22.6], [-4.38, 3.49, 21.77], [-3.51, 6.03, 21.1], [-1.75, 4.01, 33.16], [-7.01, -4.1, 32.43], [-6.14, -1.56, 31.63], [-7.02, -4.1, 29.71], [-6.14, -1.57, 28.88], [-1.75, 4.0, 28.05], [-6.14, -1.57, 26.14], [-1.74, 3.98, 25.33], [-7.02, -4.1, 24.4], [-1.74, 3.99, 22.6], [-7.02, -4.1, 21.56], [-6.13, -1.54, 21.01], [-5.26, 0.97, 33.16], [-3.5, -1.06, 32.43], [-2.63, 1.47, 31.63], [-3.51, -1.06, 29.71], [-2.63, 1.47, 28.88], [-5.26, 0.96, 28.05], [-2.63, 1.47, 26.14], [-5.26, 0.96, 25.35], [-3.5, -1.07, 24.5], [-5.26, 0.96, 22.65], [-3.52, -1.06, 21.77], [-2.65, 1.47, 21.01], [-0.87, -0.55, 33.16], [-7.89, 0.46, 32.43], [-7.01, 2.99, 31.63], [-7.9, 0.46, 29.71], [-7.02, 2.99, 28.88], [-0.88, -0.56, 28.05], [-7.02, 2.99, 26.14], [-0.87, -0.55, 25.33], [-7.9, 0.45, 24.5], [-0.87, -0.54, 22.6], [-7.89, 0.46, 21.77], [-7.0, 2.97, 21.01]], "relaxed_positions_A": [[-5.25, -1.01, 7.16], [-5.26, -3.04, 9.91], [-3.51, -2.03, 12.84], [-5.25, -1.07, 15.71], [-5.19, -3.63, 18.82], [-7.01, 2.03, 7.16], [-7.02, 0.0, 9.91], [-5.26, 1.01, 12.84], [-6.97, 1.97, 15.69], [-7.22, 0.55, 18.81], [-3.5, 2.03, 7.16], [-3.51, 0.0, 9.91], [-1.75, 1.01, 12.84], [-3.47, 1.96, 15.75], [-3.91, -0.5, 18.82], [-5.25, 5.07, 7.16], [-5.26, 3.04, 9.91], [-3.51, 4.05, 12.84], [-5.37, 4.9, 15.56], [-4.64, 2.93, 18.86], [-7.01, -4.05, 7.16], [-7.02, -6.08, 9.91], [-7.02, 4.05, 12.84], [-7.01, -4.09, 16.01], [-0.59, 0.11, 18.82], [-1.74, 5.07, 7.16], [-1.75, 3.04, 9.91], [-7.02, -2.03, 12.84], [-1.61, 4.98, 15.6], [-1.28, 3.38, 18.8], [-1.74, -1.01, 7.16], [-3.51, 6.08, 9.91], [-1.75, 7.09, 12.84], [-1.68, -0.91, 15.63], [-3.55, 5.97, 18.06], [-4.39, -3.61, 33.2], [-4.39, 3.48, 32.47], [-3.51, 6.01, 31.67], [-4.39, 3.48, 29.75], [-3.52, 6.01, 28.93], [-4.39, -3.62, 28.09], [-3.52, 6.01, 26.19], [-4.4, -3.6, 25.36], [-4.38, 3.5, 24.54], [-4.4, -3.61, 22.64], [-4.39, 3.49, 21.8], [-3.51, 6.03, 21.11], [-1.76, 3.99, 33.2], [-7.02, -4.11, 32.47], [-6.14, -1.58, 31.67], [-7.02, -4.12, 29.75], [-6.15, -1.59, 28.93], [-1.76, 3.98, 28.09], [-6.15, -1.59, 26.19], [-1.75, 3.99, 25.36], [-7.02, -4.1, 24.42], [-1.75, 3.99, 22.64], [-7.01, -4.09, 21.6], [-6.15, -1.53, 21.08], [-5.26, 0.95, 33.2], [-3.51, -1.08, 32.47], [-2.63, 1.46, 31.67], [-3.52, -1.08, 29.75], [-2.64, 1.45, 28.93], [-5.27, 0.94, 28.09], [-2.64, 1.45, 26.19], [-5.27, 0.95, 25.36], [-3.5, -1.07, 24.51], [-5.27, 0.96, 22.66], [-3.52, -1.06, 21.76], [-2.64, 1.48, 21.08], [-0.88, -0.57, 33.2], [-7.9, 0.44, 32.47], [-7.02, 2.98, 31.67], [-7.9, 0.44, 29.75], [-7.02, 2.97, 28.93], [-0.88, -0.58, 28.09], [-7.02, 2.97, 26.19], [-0.87, -0.55, 25.35], [-7.9, 0.46, 24.52], [-0.88, -0.54, 22.64], [-7.9, 0.47, 21.77], [-7.0, 2.99, 21.06]], "largest_force_eV_per_A": 0.034}, "run_times": ["structure search with the learned potential PET-MAD and D3 (83 atoms): 95 s on 16 vCPUs (AMD EPYC).", "r²SCAN+rVV10 relaxation of a slab in our DFT code, 3 runs (35 to 83 atoms): 23 to 125 s each on 16 vCPUs (AMD EPYC, Intel Xeon).", "r²SCAN+rVV10 single point of a slab in our DFT code, 3 runs (35 to 83 atoms): 24 to 187 s each on 16 vCPUs (AMD EPYC, Intel Xeon)."]}